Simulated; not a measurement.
{"formula": "Sr4MgRe2O12", "space_group": "R-3m", "property": "refractive index and optical absorption", "method": {"name": "r²SCAN by independent particles, moved to HSE06's gap, without excitons, local fields, phonons or spin–orbit coupling", "program": "dft", "known_error": "In our tests on 54 crystals with direct gaps over 1.2 eV, it missed the refractive index measured below the gap by 3% on average, while Abbe numbers were about a quarter too high, and absorption near the edge was often only half the measured."}, "notes": ["If p, d or f levels of Re form a band edge, spin–orbit coupling mixes them, which can brighten a weak or forbidden transition, though not one that parity forbids.", "The onsets share the error of HSE06's gap. In our tests on 25 oxides of early transition metals to which it gave 2 to 4 eV, HSE06 missed the measured gap, mostly an edge of absorption, by 0.4 eV on average, and was usually too wide.", "Coordinates of k are in the reciprocal axes of the conventional cell.", "The remaining notes are on the crystal's structure and ground state.", "The gap in r²SCAN is typically 20 to 30% too narrow, by our tests."], "structure": {"cell": {"a": 5.534, "c": 26.797}, "sites": [["Sr", "6c", 0, 0, 0.1324], ["Sr", "6c", 0, 0, 0.2915], ["Mg", "3a", 0, 0, 0], ["Re", "6c", 0, 0, 0.4206], ["O", "18h", 0.1591, 0.8409, 0.623], ["O", "18h", 0.1622, 0.8378, 0.4563]], "relaxed_in": "r²SCAN", "starting_structure": "a calculated one from the Materials Cloud three-dimensional crystals database, as copied in the data set Massive Atomic Diversity"}, "values": {"refractive_index_at_long_wavelengths": 2.24, "electronic_permittivity": 5.02, "refractive_index_at_589_nm": 2.36, "refractive_index_at_589_nm_by_polarisation": {"across c": 2.37, "along c": 2.35}, "birefringence_at_long_wavelengths": 0.024, "birefringence_at_589_nm": 0.019, "abbe_number": 13, "onset_of_direct_absorption_at_1_per_μm_eV": 3.34, "onset_above_band_gap_eV": 0.15, "onset_of_direct_absorption_at_10_per_μm_eV": 3.69, "direct_absorption_at_589_nm_per_μm": 0, "efficiency_of_an_ideal_solar_cell_0.5_μm_thick_by_direct_absorption_percent": 1.9}, "ground_state": {"method": "r²SCAN", "program": "dft", "energy_above_hull_meV_per_atom": 0, "magnetic_order": "none"}, "notes_on_the_results": {"notes": ["Every transition is moved up by 0.95 eV, which makes the least direct gap 3.26 eV, as in HSE06. The band gap in HSE06 is 3.20 eV, and without phonons nothing is absorbed between the two.", "The transition across r²SCAN's least direct gap, at a point near k = (0.39, 0, 1.1), is forbidden or nearly so: its Kane energy 2|p|²/m is under 0.01 eV. The first transition at that point whose mean Kane energy is 1 eV or more lies 1.19 eV higher.", "The polarisations' onsets lie close together: their spread, from where one reaches 1 per μm to where all do, is 0.01 eV.", "Up to 10 eV, the mean ε₂, smoothed, has a peak of 10 at 4.5 eV.", "Sunlight (AM1.5G) offers 1.1 mA/cm² above the band gap of 3.20 eV, of which a film 500 nm thick on a mirror, with no reflection at its front, absorbs 0.7 by direct transitions. With only the radiative loss of a perfect absorber with that gap, a film's efficiency would be 1.9%."]}, "run_times": {"this_property": ["HSE06 single point with band energies (19 atoms, 49 k-points, bands at 5 k-points): 30 s on 16 vCPUs (AMD EPYC).", "r²SCAN single point with independent-particle optics, 2 runs (19 atoms, 108 k-points): 19 s (1 k-point for the optics, 57 empty bands) and 16 min (84 empty bands) on 4 vCPUs (AMD EPYC).", "Together these used 72 vCPU-minutes."]}}